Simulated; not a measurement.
{"formula": "BaLaAgTe2S", "space_group": "Cmcm", "property": "orbital make-up of the electronic states", "method": {"name": "r²SCAN+rVV10, with Löwdin's projections of the states", "program": "our DFT code", "known_error": "In our tests on 61 crystals, our DFT code and VASP agreed within 0.05 eV on a centre and 1 point on a share nine times in ten, but another choice of orbitals often changes a share by 10 to 60% of itself, and typically moves a centre by 0.1 eV, or by 0.3 for an early metal's d and 0.7 for a metal's p."}, "notes": ["Our DFT code projects the states on free atoms' orbitals, made orthogonal by Löwdin's method, and our own script averages over energy, so counts and shares are approximate.", "A shell's centre is the mean energy of the middle 80% of its filled states, over all its element's atoms, and its marks are the means around their 10% and 90% points. Its count includes its share of the bonds, so a formally empty shell has one too.", "Energies are from the valence-band top, and states are counted down to −12 eV, or −17 for Ba 5p, La 5d, Te 5s, Te 5p and S 3p. A shell may have gaps between its marks, so its centre is a mean and needn't be a level. Weight in a distant band can pull a mark far out, and the centre too.", "The shares of the highest filled and the lowest empty state are means over any states that are degenerate with them. Those within 0.3 eV can differ, since a flatter band nearby can outweigh that state.", "The rest of the states lies in shells that aren't named, such as most elements' outer s, or in no orbital, as between the atoms. Most metals' empty p shells aren't projected on, so their neighbours' counts and shares take in part of that weight.", "The empty d shell of Ba is projected on for the shares, and not for the counts.", "The d shells of Ba and La are wide enough to take in part of the neighbours' states, so their weight in the filled states can be too high.", "The f shell of La is empty in the free atom, so its count is mixed in from other states, and its weight in the filled states depends much on the projection.", "These states are calculated without spin–orbit coupling, which would split Ba 5p and Te 5p.", "The remaining notes are on the crystal's structure and ground state.", "r²SCAN+rVV10 puts Cu's and Ag's filled d levels too high, so such a compound's gap is typically 0.6 to 1.1 eV too narrow, and can close.", "With spin–orbit coupling a gap in r²SCAN+rVV10 is usually too narrow, so it needn't be nearer the real one than the gap without."], "values": {"filled_shells": {"Ag 4d": {"electrons_per_atom": 9.8, "centre_eV": -3.92, "lower_mark_eV": -4.5, "upper_mark_eV": -2.0}, "Ba 5p": {"electrons_per_atom": 6.0, "centre_eV": -12.98, "lower_mark_eV": -13.3, "upper_mark_eV": -12.2}, "La 5d": {"electrons_per_atom": 1.9, "centre_eV": null, "lower_mark_eV": null, "upper_mark_eV": -0.8}, "La 4f": {"electrons_per_atom": 0.2, "centre_eV": -1.17, "lower_mark_eV": -4.0, "upper_mark_eV": -0.3}, "Te 5s": {"electrons_per_atom": 1.8, "centre_eV": -10.12, "lower_mark_eV": -10.7, "upper_mark_eV": -8.8}, "Te 5p": {"electrons_per_atom": 4.9, "centre_eV": -1.63, "lower_mark_eV": -3.6, "upper_mark_eV": -0.5}, "S 3p": {"electrons_per_atom": 5.0, "centre_eV": -2.64, "lower_mark_eV": -4.5, "upper_mark_eV": -1.0}}, "shares_within_0.3_eV_of_the_valence_band_top_percent": {"Te 5p": 67, "S 3p": 9, "Ag 4d": 9, "La 4f": 4, "La 5d": 4, "Ba 5d": 2, "the rest": 3}, "shares_within_0.3_eV_of_the_conduction_band_bottom_percent": {"La 5d": 52, "Ba 5d": 28, "Te 5p": 6, "S 3p": 3, "Ag 4d": 2, "La 4f": 2, "the rest": 6}, "shares_of_the_highest_filled_state_percent": {"Te 5p": 67, "S 3p": 13, "Ag 4d": 9, "La 4f": 7, "Ba 5d": 1, "the rest": 3}, "shares_of_the_lowest_empty_state_percent": {"La 5d": 53, "Ba 5d": 31, "Te 5p": 4, "S 3p": 3, "Ag 4d": 3, "the rest": 6}}, "structure": {"cell": {"a": 4.518, "b": 14.862, "c": 11.006}, "sites": [["Ag", "4c", 0, 0.4775, 0.25], ["Ba", "4c", 0, 0.7263, 0.25], ["La", "4a", 0, 0, 0], ["Te", "8f", 0, 0.3527, 0.0604], ["S", "4c", 0, 0.07, 0.25]], "relaxed_in": "r²SCAN+rVV10", "starting_structure": "a calculated one from the Open Quantum Materials Database"}, "ground_state": {"method": "r²SCAN+rVV10", "program": "our DFT code", "energy_above_hull_meV_per_atom": 20, "magnetic_order": "none"}, "notes_on_the_results": {"notes": ["Part of La 5d lies far down, among the s bands, which pull its lower mark down to −9.5 eV, and can pull its centre too, which comes out at −2.80 eV, so neither is given as a value.", "The highest energy at which Ba 5p holds most of the states is −12.76 eV, and the next band begins 0.45 eV above that."]}, "run_times": {"this_property": ["Our DFT code, r²SCAN+rVV10 single point with density of states, 2 runs (12 atoms, 108 k-points, 845-point k-mesh for the density of states): 39 to 47 s each on 16 vCPUs (AMD EPYC).", "Of these, the runs added for the analysis of the shells (methods run: r²SCAN+rVV10) used 13 vCPU-minutes.", "Of these, the runs added for the analysis of the band edges (methods run: r²SCAN+rVV10) used 10 vCPU-minutes.", "A calculation may also rest on runs that weren't added for it."]}}